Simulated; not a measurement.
{"formula": "NH4La(SO4)2", "space_group": "P2_1/m", "property": "refractive index and optical absorption", "method": {"name": "r²SCAN by independent particles, moved to HSE06's gap, without excitons, local fields, phonons or spin–orbit coupling", "program": "dft", "known_error": "In our tests on 54 crystals with direct gaps over 1.2 eV, it missed the refractive index measured below the gap by 3% on average, while Abbe numbers were about a quarter too high, and absorption near the edge was often only half the measured."}, "notes": ["r²SCAN misplaces the f levels of La, so the transitions from or to them are unreliable.", "The onsets share the error of HSE06's gap. In our tests on 19 crystals other than halides to which it gave over 6 eV, HSE06 missed the measured gap, mostly an edge of absorption, by 0.65 eV on average, and was usually too narrow.", "Coordinates of k are in the reciprocal axes of the conventional cell.", "The remaining notes are on the crystal's structure and ground state.", "The gap in r²SCAN is typically 20 to 30% too narrow, by our tests."], "caution": "Some of these results are doubtful; see the notes after them.", "structure": {"cell": {"a": 7.118, "b": 5.442, "c": 9.283, "beta": 98.46}, "sites": [["N", "2e", 0.1899, 0.25, 0.2043], ["H", "2e", 0.182, 0.25, 0.3134], ["H", "2e", 0.3306, 0.25, 0.1886], ["H", "4f", 0.1221, 0.0982, 0.1571], ["La", "2e", 0.2992, 0.25, 0.726], ["S", "2e", 0.6943, 0.25, 0.0702], ["S", "2e", 0.7768, 0.25, 0.5675], ["O", "2e", 0.566, 0.25, 0.9316], ["O", "2e", 0.5866, 0.25, 0.1972], ["O", "2e", 0.5962, 0.25, 0.6276], ["O", "2e", 0.9364, 0.25, 0.6894], ["O", "4f", 0.1852, 0.5268, 0.9178], ["O", "4f", 0.2127, 0.5267, 0.521]], "relaxed_in": "r²SCAN", "starting_structure": "a calculated one from the Materials Project"}, "values": {"refractive_index_at_long_wavelengths": 1.6, "electronic_permittivity": 2.57, "refractive_index_at_589_nm": 1.61, "refractive_index_at_589_nm_by_polarisation": {"at 14° from a": 1.61, "along b": 1.61, "at 22° from c": 1.62}, "birefringence_at_long_wavelengths": 0.011, "birefringence_at_589_nm": 0.011, "abbe_number": 82, "onset_of_direct_absorption_at_1_per_μm_eV": 7.65, "onset_above_band_gap_eV": 0.15, "onset_of_direct_absorption_at_10_per_μm_eV": 7.72, "direct_absorption_at_589_nm_per_μm": 0, "efficiency_of_an_ideal_solar_cell_0.5_μm_thick_by_direct_absorption_percent": 0.0}, "measured": ["Measured on NH4La(SO4)2 (phase not stated): refractive index 1.655 (least principal value)."], "ground_state": {"method": "r²SCAN", "program": "dft", "energy_above_hull_meV_per_atom": 0, "magnetic_order": "none"}, "notes_on_the_results": {"notes": ["Every transition is moved up by 2.27 eV, which makes the least direct gap 7.62 eV, as in HSE06. The band gap in HSE06 is 7.50 eV, and without phonons nothing is absorbed between the two.", "The transition across r²SCAN's least direct gap, at the zone-boundary point k = (0.5, 0, 0), is weak: its Kane energy 2|p|²/m is 0.07 eV, as a mean over polarisations. That is summed over the 3 transitions within about 0.03 eV of the lowest. The first transition at that point whose mean Kane energy is 1 eV or more lies 1.86 eV higher.", "The polarisations' onsets lie close together: their spread, from where one reaches 1 per μm to where all do, is 0.04 eV.", "Up to 15 eV, the mean ε₂, smoothed, has peaks of 1.0 at 7.9 eV, 1.6 at 9.8 eV and 3.3 at 12.3 eV.", "Spin–orbit coupling, which is left out, narrows the band gap by 0.09 eV, and may move the onsets by as much."]}, "run_times": {"this_property": ["HSE06 single point with band energies (32 atoms, 18 k-points, bands at 7 k-points): 30 s on 16 vCPUs (AMD EPYC).", "r²SCAN single point with independent-particle optics, 2 runs (32 atoms, 48 k-points): 13 s (1 k-point for the optics, 79 empty bands) and 5.2 min (107 empty bands) on 16 vCPUs (AMD EPYC).", "Together these used 95 vCPU-minutes."]}}